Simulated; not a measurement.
{"series": "Wet etching by H₃PO₄, with 3 further water molecules: Si(OSiH₃)–OSiH₃, with OH or F on the centre", "what_changes": "the number of F groups on the centre", "about": "These values are gathered from the members' own records, and the series may have further members that aren't given here. A pair of members is compared in the methods that have both. The methods disagree on it if two put it in opposite orders, each by more than any stated margin, and it's otherwise too close to tell if one is within that margin. Signs are counted likewise. A percentage is null where the mean size is within the margin. Agreement between methods doesn't show that they're right.", "quantities": [{"quantity": "the free-energy barrier at 25 °C, in kJ/mol, as the largest rise from the separate reactants, their complex or an intermediate", "methods_and_checks": ["Each cluster is a free molecule, whose name gives the bond that breaks after a dash, or as atoms 1 and 2 of its SMILES, and one step's rate isn't a film's etch rate. The functionals' values are def2-TZVPD single points by PySCF 2.15.1, in SMD water unless another continuum is named, on B3LYP-D4's structures, which a learned potential proposed, and with B3LYP-D4's vibrations. Any CCSD(T) is Psi4 1.11's DLPNO, with MP2's correction to the basis limit and ωB97M-V's solvation. The separate reactants are the cluster alone, and the etchant with its waters, each at 1 mol/L but for water, which is pure. Every method's barrier is along the path whose top is the lowest found by ωB97M-V, though it may start from a minimum beside that path, and every method's highest free energy is on that same path, which needn't be the lowest by the other methods. These calculations missed their check against measurements. ωB97M-V's barriers are 13 kJ/mol (17%) off on average for molecules in water, and order 49 of 53 clearly different pairs rightly, but its differences are about as far off as the measured ones are large. Against films' etch rates it's 27 kJ/mol (30%) off for Si, Ge and their compounds, and 44 (54%) too low for metals' oxides. It orders only 24 of 35 clear pairs of films rightly, and wrongly makes nitride faster than silica in dilute HF, and Ge slower than Si in H₂O₂."], "members": [{"member": "Si(OSiH₃)(OH)₂–OSiH₃", "note": "Associative.", "ωB97M-V": 69.4, "PBE0-D3(BJ)": 63.9, "r²SCAN-D4": 61.3, "LC-ωPBE-D3(BJ)": 64.3, "ωB97M-V in C-PCM": 69.9}, {"member": "Si(OSiH₃)(OH)F–OSiH₃", "note": "Associative. Its record lists a doubt.", "ωB97M-V": 53.9, "PBE0-D3(BJ)": 54.5, "r²SCAN-D4": 51.8, "LC-ωPBE-D3(BJ)": 54.9, "ωB97M-V in C-PCM": 58.7}, {"member": "Si(OSiH₃)F₂–OSiH₃", "note": "Associative.", "ωB97M-V": 59.7, "PBE0-D3(BJ)": 60.1, "r²SCAN-D4": 54.8, "LC-ωPBE-D3(BJ)": 61.6, "CCSD(T)": 71.8, "ωB97M-V in C-PCM": 61.4}], "agreement": {"margin": 4.0, "all methods": {"on_each_member's_sign": {"agree": 3, "disagree": 0}, "on_each_pair's_order": {"agree": 1, "disagree": 0, "too_close_to_tell": 2}}, "PBE0-D3(BJ) against ωB97M-V": {"on_each_member's_sign": {"agree": 3, "disagree": 0}, "on_each_pair's_order": {"agree": 2, "disagree": 0, "too_close_to_tell": 1}, "mean_difference": -1.5, "mean_absolute_difference_as_percent_of_the_mean_size": 3.6, "mean_absolute_difference_in_changes_between_members_as_percent_of_their_mean_size": 39.4}, "r²SCAN-D4 against ωB97M-V": {"on_each_member's_sign": {"agree": 3, "disagree": 0}, "on_each_pair's_order": {"agree": 2, "disagree": 0, "too_close_to_tell": 1}, "mean_difference": -5.03, "mean_absolute_difference_as_percent_of_the_mean_size": 8.3, "mean_absolute_difference_in_changes_between_members_as_percent_of_their_mean_size": 38.7}, "LC-ωPBE-D3(BJ) against ωB97M-V": {"on_each_member's_sign": {"agree": 3, "disagree": 0}, "on_each_pair's_order": {"agree": 2, "disagree": 0, "too_close_to_tell": 1}, "mean_difference": -0.733, "mean_absolute_difference_as_percent_of_the_mean_size": 4.4, "mean_absolute_difference_in_changes_between_members_as_percent_of_their_mean_size": 45.2}, "ωB97M-V in C-PCM against ωB97M-V": {"on_each_member's_sign": {"agree": 3, "disagree": 0}, "on_each_pair's_order": {"agree": 2, "disagree": 0, "too_close_to_tell": 1}, "mean_difference": 2.33, "mean_absolute_difference_as_percent_of_the_mean_size": 3.8, "mean_absolute_difference_in_changes_between_members_as_percent_of_their_mean_size": 27.7}}}, {"quantity": "the path's highest free energy above the separate reactants at 25 °C, in kJ/mol", "methods_and_checks": ["Each cluster is a free molecule, whose name gives the bond that breaks after a dash, or as atoms 1 and 2 of its SMILES, and one step's rate isn't a film's etch rate. The functionals' values are def2-TZVPD single points by PySCF 2.15.1, in SMD water unless another continuum is named, on B3LYP-D4's structures, which a learned potential proposed, and with B3LYP-D4's vibrations. Any CCSD(T) is Psi4 1.11's DLPNO, with MP2's correction to the basis limit and ωB97M-V's solvation. The separate reactants are the cluster alone, and the etchant with its waters, each at 1 mol/L but for water, which is pure. Every method's barrier is along the path whose top is the lowest found by ωB97M-V, though it may start from a minimum beside that path, and every method's highest free energy is on that same path, which needn't be the lowest by the other methods. These calculations missed their check against measurements. ωB97M-V's barriers are 13 kJ/mol (17%) off on average for molecules in water, and order 49 of 53 clearly different pairs rightly, but its differences are about as far off as the measured ones are large. Against films' etch rates it's 27 kJ/mol (30%) off for Si, Ge and their compounds, and 44 (54%) too low for metals' oxides. It orders only 24 of 35 clear pairs of films rightly, and wrongly makes nitride faster than silica in dilute HF, and Ge slower than Si in H₂O₂."], "members": [{"member": "Si(OSiH₃)(OH)₂–OSiH₃", "ωB97M-V": 69.4, "PBE0-D3(BJ)": 63.9, "r²SCAN-D4": 61.3, "LC-ωPBE-D3(BJ)": 64.3, "ωB97M-V in C-PCM": 69.9}, {"member": "Si(OSiH₃)(OH)F–OSiH₃", "ωB97M-V": 53.9, "PBE0-D3(BJ)": 54.5, "r²SCAN-D4": 51.8, "LC-ωPBE-D3(BJ)": 54.9, "ωB97M-V in C-PCM": 58.7}, {"member": "Si(OSiH₃)F₂–OSiH₃", "ωB97M-V": 59.7, "PBE0-D3(BJ)": 60.1, "r²SCAN-D4": 54.8, "LC-ωPBE-D3(BJ)": 61.6, "CCSD(T)": 71.8, "ωB97M-V in C-PCM": 61.4}], "agreement": {"margin": 4.0, "all methods": {"on_each_member's_sign": {"agree": 3, "disagree": 0}, "on_each_pair's_order": {"agree": 1, "disagree": 0, "too_close_to_tell": 2}}, "PBE0-D3(BJ) against ωB97M-V": {"on_each_member's_sign": {"agree": 3, "disagree": 0}, "on_each_pair's_order": {"agree": 2, "disagree": 0, "too_close_to_tell": 1}, "mean_difference": -1.5, "mean_absolute_difference_as_percent_of_the_mean_size": 3.6, "mean_absolute_difference_in_changes_between_members_as_percent_of_their_mean_size": 39.4}, "r²SCAN-D4 against ωB97M-V": {"on_each_member's_sign": {"agree": 3, "disagree": 0}, "on_each_pair's_order": {"agree": 2, "disagree": 0, "too_close_to_tell": 1}, "mean_difference": -5.03, "mean_absolute_difference_as_percent_of_the_mean_size": 8.3, "mean_absolute_difference_in_changes_between_members_as_percent_of_their_mean_size": 38.7}, "LC-ωPBE-D3(BJ) against ωB97M-V": {"on_each_member's_sign": {"agree": 3, "disagree": 0}, "on_each_pair's_order": {"agree": 2, "disagree": 0, "too_close_to_tell": 1}, "mean_difference": -0.733, "mean_absolute_difference_as_percent_of_the_mean_size": 4.4, "mean_absolute_difference_in_changes_between_members_as_percent_of_their_mean_size": 45.2}, "ωB97M-V in C-PCM against ωB97M-V": {"on_each_member's_sign": {"agree": 3, "disagree": 0}, "on_each_pair's_order": {"agree": 2, "disagree": 0, "too_close_to_tell": 1}, "mean_difference": 2.33, "mean_absolute_difference_as_percent_of_the_mean_size": 3.8, "mean_absolute_difference_in_changes_between_members_as_percent_of_their_mean_size": 27.7}}}, {"quantity": "the free energy of the whole reaction with the neutral reagent, between separate molecules with no explicit water at 25 °C, in kJ/mol", "methods_and_checks": ["Each cluster is a free molecule, whose name gives the bond that breaks after a dash, or as atoms 1 and 2 of its SMILES, and one step's rate isn't a film's etch rate. The functionals' values are def2-TZVPD single points by PySCF 2.15.1, in SMD water unless another continuum is named, on B3LYP-D4's structures, which a learned potential proposed, and with B3LYP-D4's vibrations. Any CCSD(T) is Psi4 1.11's DLPNO, with MP2's correction to the basis limit and ωB97M-V's solvation. The separate reactants are the cluster alone, and the etchant with its waters, each at 1 mol/L but for water, which is pure.", "Against eight measured equilibria, ωB97M-V's net reactions are 28 kJ/mol (109%) too favourable for the four in which HF replaces a borate's OH, and 6 (47%) off on average for the rest."], "members": [{"member": "Si(OSiH₃)(OH)₂–OSiH₃", "ωB97M-V": 14.0, "PBE0-D3(BJ)": 14.1, "r²SCAN-D4": 15.2, "LC-ωPBE-D3(BJ)": 12.8, "CCSD(T)": 15.6, "ωB97M-V in C-PCM": 17.2}, {"member": "Si(OSiH₃)(OH)F–OSiH₃", "ωB97M-V": 14.8, "PBE0-D3(BJ)": 15.1, "r²SCAN-D4": 15.4, "LC-ωPBE-D3(BJ)": 14.2, "CCSD(T)": 16.3, "ωB97M-V in C-PCM": 18.2}, {"member": "Si(OSiH₃)F₂–OSiH₃", "ωB97M-V": 22.4, "PBE0-D3(BJ)": 22.9, "r²SCAN-D4": 22.5, "LC-ωPBE-D3(BJ)": 22.6, "CCSD(T)": 23.3, "ωB97M-V in C-PCM": 24.5}], "agreement": {"margin": 4.0, "all methods": {"on_each_member's_sign": {"agree": 3, "disagree": 0}, "on_each_pair's_order": {"agree": 2, "disagree": 0, "too_close_to_tell": 1}}, "PBE0-D3(BJ) against ωB97M-V": {"on_each_member's_sign": {"agree": 3, "disagree": 0}, "on_each_pair's_order": {"agree": 2, "disagree": 0, "too_close_to_tell": 1}, "mean_difference": 0.3, "mean_absolute_difference_as_percent_of_the_mean_size": 1.8, "mean_absolute_difference_in_changes_between_members_as_percent_of_their_mean_size": 4.8}, "r²SCAN-D4 against ωB97M-V": {"on_each_member's_sign": {"agree": 3, "disagree": 0}, "on_each_pair's_order": {"agree": 2, "disagree": 0, "too_close_to_tell": 1}, "mean_difference": 0.633, "mean_absolute_difference_as_percent_of_the_mean_size": 3.7, "mean_absolute_difference_in_changes_between_members_as_percent_of_their_mean_size": 13.1}, "LC-ωPBE-D3(BJ) against ωB97M-V": {"on_each_member's_sign": {"agree": 3, "disagree": 0}, "on_each_pair's_order": {"agree": 2, "disagree": 0, "too_close_to_tell": 1}, "mean_difference": -0.533, "mean_absolute_difference_as_percent_of_the_mean_size": 3.9, "mean_absolute_difference_in_changes_between_members_as_percent_of_their_mean_size": 16.7}, "CCSD(T) against ωB97M-V": {"on_each_member's_sign": {"agree": 3, "disagree": 0}, "on_each_pair's_order": {"agree": 2, "disagree": 0, "too_close_to_tell": 1}, "mean_difference": 1.33, "mean_absolute_difference_as_percent_of_the_mean_size": 7.8, "mean_absolute_difference_in_changes_between_members_as_percent_of_their_mean_size": 8.3}, "ωB97M-V in C-PCM against ωB97M-V": {"on_each_member's_sign": {"agree": 3, "disagree": 0}, "on_each_pair's_order": {"agree": 2, "disagree": 0, "too_close_to_tell": 1}, "mean_difference": 2.9, "mean_absolute_difference_as_percent_of_the_mean_size": 17.0, "mean_absolute_difference_in_changes_between_members_as_percent_of_their_mean_size": 15.5}}}]}